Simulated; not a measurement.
{"formula": "BaPr2Sc2O7", "space_group": "P4_2/mnm", "property": "point defect", "of": {"defect": "interstitial H"}, "method": {"name": "r²SCAN supercell at one k-point, searched from several starting structures in PBEsol, relaxed in VASP, given its energies by single points in our DFT code, corrected for its size, and set against HSE06's band edges", "program": "VASP 6.6.1 for the supercells' structures, with our DFT code for their energies, our DFT code for the band edges and the permittivity, and pydefect 0.10.1 for the correction", "known_error": "Hydrogen's levels were 0.07 eV from measured ones on average in eight semiconductors, though in wide gaps it came out deep where a shallow state is also seen; formation energies were 0.5 eV off for Schottky and Frenkel pairs, nearly all in halides, and a like calculation of neutral oxygen vacancies was 0.8 eV off. All those tests but the oxygen vacancies' had VASP's energies for the supercells, and not our DFT code's. The cells weren't relaxed again in our DFT code, which would usually change the energies only slightly."}, "notes": ["Charges from +1 to −1 were calculated, in a supercell of 192 atoms whose images lie 11.6 Å apart. There, at one mean-value k-point, away from Γ, VASP relaxed eleven defect structures with PBEsol, and then, with r²SCAN, the best at each charge that the defect held. A relaxation stops, often at its first step in the second functional, once it is predicted to gain under 4 meV more in the first or 8 meV in the second, and that gain is counted. One that runs out of steps may have up to 50 meV left. The size correction (after Kumagai and Oba) uses a static permittivity of 21.", "Aligned by the mean electrostatic potential, HSE06's valence-band top lies 0.71 eV below r²SCAN's, and its conduction-band bottom 0.33 eV above r²SCAN's, whose gap is 4.13 eV with the supercell's settings. The 4f electrons of Pr are held in the core, so any band edge, level or trapping that they would bring is left out. Unless it is said below, a deep level stays put while those edges move, so its depth changes by that edge's shift.", "The competing phases have Pr only as trivalent, so a real phase with another valence could raise the defect's least cost.", "Only its likeliest places were calculated, so a lower one may have been missed. Only the nearest neighbours are listed, so longer bonds may be left out. HSE06 often makes so wide a gap too narrow, by a few tenths of an eV or, in the widest, by over 2 eV, so levels may lie further from one edge or both than is given, and one just inside the true gap may be missed. The edges' error also passes into the formation energies of charged states, and of those with a shallow or localised carrier.", "The remaining notes are on the crystal's structure and ground state.", "Pr is calculated as trivalent, with its 4f electrons held in the core, so their moment and levels are left out. Its PAW file is pslibrary's, regenerated with an added f projector that was set by agreement with VASP.", "Pr's filled 4f level can really lie above the anions' bands, and narrow the gap greatly.", "The gap in r²SCAN is usually too narrow, unless a real 4f level lies inside it."], "caution": "Some of these results are doubtful; see the notes after them.", "structure": {"cell": {"a": 5.812, "c": 20.51}, "sites": [["Ba", "4f", 0.2408, 0.2408, 0], ["Pr", "8j", 0.2278, 0.2278, 0.1836], ["Sc", "8j", 0.2436, 0.2436, 0.3996], ["O", "4e", 0, 0, 0.0939], ["O", "4e", 0, 0, 0.3736], ["O", "4g", 0.283, 0.717, 0], ["O", "8h", 0, 0.5, 0.1116], ["O", "8j", 0.3087, 0.3087, 0.2918]], "relaxed_in": "r²SCAN", "starting_structure": "a calculated one from the Materials Project"}, "values": {"host_band_gap_eV": 5.18, "stable_charges": [1, -1], "further_charges_may_be_stable": true, "transition_levels": [{"charges": "+1/-1", "above_valence_band_eV": 3.22, "below_conduction_band_eV": 1.95}], "formation_energy_with_fermi_level_at_valence_band_top_eV": {"+1": -1.91, "-1": 4.54}, "formation_energy_with_fermi_level_in_mid_gap_eV": 0.68, "growth_for_these_energies": {"favours_the_defect": "most", "chemical_potentials_from_elements_at_0_K_eV": {"H": -0.71}, "in_equilibrium_with": ["H₂ gas at 1000 K and 1 bar"]}}, "ground_state": {"method": "r²SCAN", "program": "our DFT code", "energy_above_hull_meV_per_atom": 0, "magnetic_order_without_4f_moments": "none"}, "notes_on_the_results": {"notes": ["The formation energies and levels are from single points in our DFT code with r²SCAN, at the same k-point, on the structures that VASP relaxed: the perfect cell's and the defect's at charges of +1, 0 and −1. The elements' energies are our DFT code's too, as the chemical potentials are. The structures, the spins, the orbitals that decide which states count and the trapped electron's binding are VASP's. So are r²SCAN's own gap and band edges above. Our DFT code holds the 4f electrons of Pr in the core too, with an f projector that was set by agreement with VASP.", "The level (+1/−1) is where those two charges cross, but the charge 0 may be stable between them, since the search for a trapped electron found only one that has at most a quarter of its orbital on any one atom, and whose depth this method can't give. The charge of −1 may not be stable at all, since the state at a charge of 0 may lie lower.", "At a charge of +1, it has 1 O at 0.99 Å. At a charge of −1, it has 4 Pr at 2.37 Å and 6 O at 2.50 to 2.80 Å.", "These further numbers aren't settled. A state at a charge of 0 isn't counted, since a carrier might trap itself more deeply. If it is counted, then by r²SCAN's own states, at +1, 0 and −1, the metastable (+1/0) lies 0.38 eV below the conduction-band bottom. At a charge of 0 the search for a trapped electron found one that is bound by 0.12 eV, but only 14% of it lies on its leading atom. The distortion that traps the electron costs 0.54 eV, so that its light would peak at 4.52 eV.", "H₂ is taken as no richer than at 1000 K and 1 bar, and all else is at 0 K. Steam and hydrogen's other gaseous compounds are counted only as solids at 0 K, so in a crystal that hydrogen reduces easily the true formation energy is higher. With the Fermi level less than 1.91 eV above the valence-band top, or less than 0.64 eV below the conduction-band bottom, its energy is below zero, so it would form until it had pushed the Fermi level back."]}, "run_times": {"this_property": ["Our DFT code, r²SCAN single point (48 atoms, 16 k-points): 26 s on 4 vCPUs (AMD EPYC).", "Our DFT code, HSE06 single point with band energies (48 atoms, 16 k-points, bands at 1 k-point): 3.0 min on 32 vCPUs (Intel Xeon).", "Our DFT code, r²SCAN single point with band energies (48 atoms, 36 k-points, bands at 4 k-points): 16 s on 16 vCPUs (AMD EPYC).", "Our DFT code, r²SCAN DFPT Γ-point phonons, permittivity and Born charges with their ground state (48 atoms, 16 k-points, 16-point k-mesh for the field's response in a reduced basis): 40 min on 16 vCPUs (AMD EPYC).", "pydefect, finite-size charge corrections, 15 runs: 2 to 5 s each on 4 vCPUs, summing to 54 s.", "Our DFT code, r²SCAN single point, 4 runs (1 k-point): from 53 s (193 atoms, charged cell) to 2.3 min (192 atoms) on 16 vCPUs (Intel Xeon), summing to 6.6 min.", "Its runs, timed or not, include those on the perfect crystal, and any on an element, but not those behind its hull of competing phases."]}}